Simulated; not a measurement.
{"formula": "Bi2Sn3S6", "space_group": "C2/m", "property": "Bader charges", "method": {"name": "r²SCAN+rVV10, with Bader's analysis of the density", "program": "our DFT code", "known_error": "In our tests on over 100 crystals, our DFT code's and VASP's mean charges of an element differed by 0.01 e in the median, and by about 0.3 e at most, in perchlorates, where our DFT code's match a calculation with all the electrons."}, "notes": ["Sites are numbered by element in the order of the structure's list, and are given only where an element's atoms differ by 0.05 e or more.", "A Bader charge is not an oxidation state: in a salt it's usually smaller, and in an alloy it also counts how the atoms share the space.", "Our own script averages the atoms' charges, and gives any maximum of the density on a bond between two like atoms of a non-metal or metalloid to those atoms.", "The values leave out spin–orbit coupling.", "The remaining notes are on the crystal's structure and ground state.", "The ground state's two gaps alone don't show whether spin–orbit coupling has inverted the bands.", "Without spin–orbit coupling, the gap in r²SCAN+rVV10 of a compound of Pb, Bi or Po can be far wider than the real one, as it is in PbTe and Bi₂Te₃.", "With spin–orbit coupling a gap in r²SCAN+rVV10 is usually too narrow, unless the bands are inverted, so it needn't be nearer the real one than the gap without."], "structure": {"cell": {"a": 13.348, "b": 4.039, "c": 20.783, "beta": 91.71}, "sites": [["Bi", "4i", 0.0964, 0, 0.132], ["Bi", "4i", 0.3565, 0, 0.4507], ["Sn", "4i", 0.0732, 0, 0.3689], ["Sn", "4i", 0.1894, 0, 0.7622], ["Sn", "4i", 0.3648, 0, 0.0487], ["S", "2a", 0, 0, 0], ["S", "2c", 0, 0, 0.5], ["S", "4i", 0.1753, 0, 0.2512], ["S", "4i", 0.252, 0, 0.8892], ["S", "4i", 0.271, 0, 0.5854], ["S", "4i", 0.4451, 0, 0.337], ["S", "4i", 0.4633, 0, 0.1592]], "relaxed_in": "r²SCAN+rVV10", "starting_structure": "a guess, made by putting other elements into another crystal's structure, and relaxing or resizing it with learned potentials"}, "values": {"mean_charges_e": {"Bi": 1.32, "Sn": 1.08, "S": -0.98}, "charges_of_unlike_sites_e": {"Sn1": 1.1, "Sn2": 1.1, "Sn3": 1.04, "S1": -1.07, "S2": -1.03, "S3": -0.95, "S4": -1.04, "S5": -0.96, "S6": -0.95, "S7": -0.93}, "mean_basin_volumes_Å3": {"Bi": 22.2, "Sn": 23.3, "S": 27.6}}, "ground_state": {"method": "r²SCAN+rVV10", "program": "our DFT code", "energy_above_hull_meV_per_atom": 43, "magnetic_order": "none"}, "run_times": {"this_property": ["Our DFT code, r²SCAN+rVV10 single point with Bader charges (22 atoms, 80 k-points): 25 s on 16 vCPUs (AMD EPYC)."]}}